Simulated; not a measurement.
{"formula": "Na5Pr4Ge4O16F", "space_group": "I-4", "property": "infrared spectrum", "method": {"name": "r²SCAN, from the harmonic vibrations at Γ and the Born charges", "program": "our DFT code", "known_error": "In our tests of r²SCAN on 200 measured infrared and Raman lines of 41 crystals, half of the frequencies were within 1.6% and nine in ten within 7%, soft ones worst, but no intensity was compared with a measurement; none of those tests used our PAW files with 4f in the core."}, "notes": ["By symmetry, the optical modes are 21A, seen in Raman spectra alone; and 22B + 22E, seen in both Raman and infrared spectra.", "Only a few kinds of bond are examined in naming a mode's motion, so it may also stretch others.", "The lines are at their harmonic, transverse frequencies. Stability away from Γ wasn't calculated. Intensities are areas, averaged over directions and for a mole of the formula as it's written. A relative one has the largest as 100, and is null where symmetry forbids the line. Brackets give the direction of the field that is absorbed. Only the main shares of the kinetic energy are given.", "The remaining notes are on the crystal's structure and ground state.", "Pr is calculated as trivalent, with its 4f electrons held in the core, so their moment and levels are left out. Its PAW file is pslibrary's, regenerated with an added f projector that was set by agreement with VASP.", "Pr's filled 4f level can really lie above the anions' bands, and narrow the gap greatly.", "The gap in r²SCAN is usually too narrow, unless a real 4f level lies inside it."], "caution": "Some of these results are doubtful; see the notes after them.", "values": {"infrared_active_lines": 44, "strongest_line_cm-1": 746, "its_intensity_km_per_mol": 2927, "total_intensity_km_per_mol": 16378, "highest_polar_longitudinal_frequency_cm-1": 835, "lines": [{"frequency_cm-1": 47, "symmetry": "B (∥ c)", "relative_intensity": 3, "raman_active": true, "kinetic_energy": "Na 53%, O 17%"}, {"frequency_cm-1": 78, "symmetry": "E (⊥ c)", "relative_intensity": 1, "raman_active": true, "kinetic_energy": "Pr 51%, O 31%"}, {"frequency_cm-1": 92, "symmetry": "A", "relative_intensity": null, "raman_active": true, "kinetic_energy": "Pr 53%, Ge 26%, O 16%"}, {"frequency_cm-1": 101, "symmetry": "B (∥ c)", "relative_intensity": 1, "raman_active": true, "kinetic_energy": "Pr 42%, Na 31%"}, {"frequency_cm-1": 105, "symmetry": "E (⊥ c)", "relative_intensity": 0, "raman_active": true, "kinetic_energy": "Na 35%, Ge 24%, Pr 23%"}, {"frequency_cm-1": 108, "symmetry": "A", "relative_intensity": null, "raman_active": true, "kinetic_energy": "Pr 83%"}, {"frequency_cm-1": 109, "symmetry": "B (∥ c)", "relative_intensity": 6, "raman_active": true, "kinetic_energy": "Na 71%, O 19%"}, {"frequency_cm-1": 124, "symmetry": "A", "relative_intensity": null, "raman_active": true, "kinetic_energy": "O 71%, Pr 17%", "motion": "turns GeO₄ groups"}, {"frequency_cm-1": 128, "symmetry": "E (⊥ c)", "relative_intensity": 2, "raman_active": true, "kinetic_energy": "Na 73%"}, {"frequency_cm-1": 132, "symmetry": "B (∥ c)", "relative_intensity": 0, "raman_active": true, "kinetic_energy": "Na 52%, Pr 30%"}, {"frequency_cm-1": 137, "symmetry": "A", "relative_intensity": null, "raman_active": true, "kinetic_energy": "Pr 31%, O 30%, Ge 25%"}, {"frequency_cm-1": 137, "symmetry": "E (⊥ c)", "relative_intensity": 21, "raman_active": true, "kinetic_energy": "Na 68%, O 18%"}, {"frequency_cm-1": 140, "symmetry": "E (⊥ c)", "relative_intensity": 2, "raman_active": true, "kinetic_energy": "Na 46%, Pr 20%, O 19%"}, {"frequency_cm-1": 145, "symmetry": "A", "relative_intensity": null, "raman_active": true, "kinetic_energy": "Na 82%"}, {"frequency_cm-1": 150, "symmetry": "B (∥ c)", "relative_intensity": 1, "raman_active": true, "kinetic_energy": "O 41%, Na 26%, F 21%"}, {"frequency_cm-1": 152, "symmetry": "B (∥ c)", "relative_intensity": 0, "raman_active": true, "kinetic_energy": "Na 33%, O 24%, Pr 22%"}, {"frequency_cm-1": 162, "symmetry": "A", "relative_intensity": null, "raman_active": true, "kinetic_energy": "Na 81%"}, {"frequency_cm-1": 164, "symmetry": "B (∥ c)", "relative_intensity": 0, "raman_active": true, "kinetic_energy": "O 40%, Ge 39%, Na 15%"}, {"frequency_cm-1": 165, "symmetry": "A", "relative_intensity": null, "raman_active": true, "kinetic_energy": "O 38%, Ge 26%, Pr 25%"}, {"frequency_cm-1": 169, "symmetry": "E (⊥ c)", "relative_intensity": 5, "raman_active": true, "kinetic_energy": "Na 48%, Pr 24%, O 20%"}, {"frequency_cm-1": 172, "symmetry": "A", "relative_intensity": null, "raman_active": true, "kinetic_energy": "O 40%, Ge 36%, Na 17%", "motion": "shifts GeO₄ groups"}, {"frequency_cm-1": 175, "symmetry": "E (⊥ c)", "relative_intensity": 11, "raman_active": true, "kinetic_energy": "O 30%, Pr 30%, Ge 20%"}, {"frequency_cm-1": 180, "symmetry": "E (⊥ c)", "relative_intensity": 7, "raman_active": true, "kinetic_energy": "Na 59%, O 23%"}, {"frequency_cm-1": 186, "symmetry": "B (∥ c)", "relative_intensity": 2, "raman_active": true, "kinetic_energy": "Na 61%, O 33%"}, {"frequency_cm-1": 187, "symmetry": "E (⊥ c)", "relative_intensity": 8, "raman_active": true, "kinetic_energy": "O 43%, Na 22%, Pr 18%"}, {"frequency_cm-1": 190, "symmetry": "A", "relative_intensity": null, "raman_active": true, "kinetic_energy": "Na 53%, O 23%"}, {"frequency_cm-1": 195, "symmetry": "B (∥ c)", "relative_intensity": 38, "raman_active": true, "kinetic_energy": "O 46%, Pr 28%, Ge 15%"}, {"frequency_cm-1": 206, "symmetry": "E (⊥ c)", "relative_intensity": 12, "raman_active": true, "kinetic_energy": "Pr 36%, O 32%, Ge 18%"}, {"frequency_cm-1": 209, "symmetry": "B (∥ c)", "relative_intensity": 0, "raman_active": true, "kinetic_energy": "Pr 40%, O 35%, Na 16%"}, {"frequency_cm-1": 212, "symmetry": "A", "relative_intensity": null, "raman_active": true, "kinetic_energy": "O 64%, Na 17%, Ge 16%"}, {"frequency_cm-1": 216, "symmetry": "A", "relative_intensity": null, "raman_active": true, "kinetic_energy": "O 38%, Pr 33%, Ge 20%"}, {"frequency_cm-1": 238, "symmetry": "B (∥ c)", "relative_intensity": 0, "raman_active": true, "kinetic_energy": "O 39%, Pr 28%"}, {"frequency_cm-1": 242, "symmetry": "B (∥ c)", "relative_intensity": 14, "raman_active": true, "kinetic_energy": "F 40%, O 28%, Pr 18%"}, {"frequency_cm-1": 244, "symmetry": "E (⊥ c)", "relative_intensity": 13, "raman_active": true, "kinetic_energy": "O 64%, Ge 17%", "motion": "stretches Pr–O"}, {"frequency_cm-1": 263, "symmetry": "B (∥ c)", "relative_intensity": 0, "raman_active": true, "kinetic_energy": "O 76%, Ge 21%", "motion": "turns GeO₄ groups"}, {"frequency_cm-1": 264, "symmetry": "E (⊥ c)", "relative_intensity": 3, "raman_active": true, "kinetic_energy": "O 59%, F 25%"}, {"frequency_cm-1": 274, "symmetry": "E (⊥ c)", "relative_intensity": 15, "raman_active": true, "kinetic_energy": "F 49%, O 41%"}, {"frequency_cm-1": 282, "symmetry": "A", "relative_intensity": null, "raman_active": true, "kinetic_energy": "O 74%", "motion": "turns GeO₄ groups"}, {"frequency_cm-1": 319, "symmetry": "B (∥ c)", "relative_intensity": 7, "raman_active": true, "kinetic_energy": "O 79%, Ge 16%", "motion": "bends GeO₄ groups"}, {"frequency_cm-1": 327, "symmetry": "A", "relative_intensity": null, "raman_active": true, "kinetic_energy": "O 96%", "motion": "bends GeO₄ groups"}, {"frequency_cm-1": 329, "symmetry": "B (∥ c)", "relative_intensity": 0, "raman_active": true, "kinetic_energy": "O 80%", "motion": "bends GeO₄ groups"}, {"frequency_cm-1": 330, "symmetry": "E (⊥ c)", "relative_intensity": 7, "raman_active": true, "kinetic_energy": "O 88%", "motion": "bends GeO₄ groups"}, {"frequency_cm-1": 345, "symmetry": "E (⊥ c)", "relative_intensity": 3, "raman_active": true, "kinetic_energy": "O 85%", "motion": "bends GeO₄ groups"}, {"frequency_cm-1": 350, "symmetry": "A", "relative_intensity": null, "raman_active": true, "kinetic_energy": "O 81%, Ge 15%", "motion": "bends GeO₄ groups"}, {"frequency_cm-1": 358, "symmetry": "B (∥ c)", "relative_intensity": 16, "raman_active": true, "kinetic_energy": "O 77%, Ge 21%", "motion": "bends GeO₄ groups"}, {"frequency_cm-1": 364, "symmetry": "E (⊥ c)", "relative_intensity": 98, "raman_active": true, "kinetic_energy": "O 78%, Ge 19%", "motion": "bends GeO₄ groups"}, {"frequency_cm-1": 364, "symmetry": "A", "relative_intensity": null, "raman_active": true, "kinetic_energy": "O 81%, Ge 17%", "motion": "bends GeO₄ groups"}, {"frequency_cm-1": 389, "symmetry": "B (∥ c)", "relative_intensity": 12, "raman_active": true, "kinetic_energy": "O 86%", "motion": "bends GeO₄ groups"}, {"frequency_cm-1": 398, "symmetry": "A", "relative_intensity": null, "raman_active": true, "kinetic_energy": "O 88%", "motion": "bends GeO₄ groups"}, {"frequency_cm-1": 409, "symmetry": "E (⊥ c)", "relative_intensity": 18, "raman_active": true, "kinetic_energy": "O 82%, Ge 16%", "motion": "bends GeO₄ groups"}, {"frequency_cm-1": 413, "symmetry": "A", "relative_intensity": null, "raman_active": true, "kinetic_energy": "O 83%, Ge 15%", "motion": "bends GeO₄ groups"}, {"frequency_cm-1": 469, "symmetry": "B (∥ c)", "relative_intensity": 2, "raman_active": true, "kinetic_energy": "O 94%", "motion": "bends GeO₄ groups"}, {"frequency_cm-1": 481, "symmetry": "E (⊥ c)", "relative_intensity": 5, "raman_active": true, "kinetic_energy": "O 92%", "motion": "bends GeO₄ groups"}, {"frequency_cm-1": 678, "symmetry": "A", "relative_intensity": null, "raman_active": true, "kinetic_energy": "O 84%, Ge 16%", "motion": "stretches Ge–O antisymmetrically"}, {"frequency_cm-1": 689, "symmetry": "B (∥ c)", "relative_intensity": 0, "raman_active": true, "kinetic_energy": "O 83%, Ge 17%", "motion": "stretches Ge–O antisymmetrically"}, {"frequency_cm-1": 693, "symmetry": "E (⊥ c)", "relative_intensity": 66, "raman_active": true, "kinetic_energy": "O 84%, Ge 16%", "motion": "stretches Ge–O antisymmetrically"}, {"frequency_cm-1": 733, "symmetry": "B (∥ c)", "relative_intensity": 2, "raman_active": true, "kinetic_energy": "O 85%", "motion": "stretches Ge–O antisymmetrically"}, {"frequency_cm-1": 735, "symmetry": "E (⊥ c)", "relative_intensity": 11, "raman_active": true, "kinetic_energy": "O 84%, Ge 16%", "motion": "stretches Ge–O antisymmetrically"}, {"frequency_cm-1": 737, "symmetry": "A", "relative_intensity": null, "raman_active": true, "kinetic_energy": "O 84%, Ge 16%", "motion": "stretches Ge–O antisymmetrically"}, {"frequency_cm-1": 746, "symmetry": "B (∥ c)", "relative_intensity": 100, "raman_active": true, "kinetic_energy": "O 83%, Ge 16%", "motion": "stretches Ge–O antisymmetrically"}, {"frequency_cm-1": 746, "symmetry": "E (⊥ c)", "relative_intensity": 18, "raman_active": true, "kinetic_energy": "O 84%, Ge 16%", "motion": "stretches Ge–O antisymmetrically"}, {"frequency_cm-1": 756, "symmetry": "A", "relative_intensity": null, "raman_active": true, "kinetic_energy": "O 84%, Ge 15%", "motion": "stretches Ge–O antisymmetrically"}, {"frequency_cm-1": 795, "symmetry": "E (⊥ c)", "relative_intensity": 26, "raman_active": true, "kinetic_energy": "O 96%", "motion": "stretches Ge–O"}, {"frequency_cm-1": 796, "symmetry": "A", "relative_intensity": null, "raman_active": true, "kinetic_energy": "O 94%", "motion": "stretches Ge–O"}, {"frequency_cm-1": 806, "symmetry": "B (∥ c)", "relative_intensity": 2, "raman_active": true, "kinetic_energy": "O 94%", "motion": "stretches Ge–O"}]}, "structure": {"cell": {"a": 12.128, "c": 5.711}, "sites": [["Na", "2a", 0, 0, 0], ["Na", "8g", 0.0868, 0.3953, 0.4741], ["Pr", "8g", 0.116, 0.8177, 0.4743], ["Ge", "8g", 0.1018, 0.248, 0.9895], ["O", "8g", 0.0351, 0.2195, 0.7236], ["O", "8g", 0.0458, 0.1723, 0.2205], ["O", "8g", 0.1061, 0.3902, 0.0445], ["O", "8g", 0.2039, 0.7618, 0.0748], ["F", "2b", 0, 0, 0.5]], "relaxed_in": "r²SCAN", "starting_structure": "a calculated one from the Materials Project"}, "ground_state": {"method": "r²SCAN", "program": "our DFT code", "energy_above_hull_meV_per_atom": 3, "magnetic_order_without_4f_moments": "none"}, "notes_on_the_results": {"notes": ["The second strongest line, at 364 cm⁻¹, is 98% as strong as the strongest, so a small error could make them change places.", "The Born charges, as means over directions and each element's atoms, are 1.15 for Na, 3.86 for Pr, 2.97 for Ge, −1.97 for O and −1.49 for F. A line's dipole needn't follow from the mean Born charges, since their principal values run from 2.31 to 3.47 for Ge, from −3.15 to −1.17 for O and from −1.75 to −0.96 for F."]}, "run_times": {"this_property": ["Our DFT code, r²SCAN DFPT Γ-point phonons, permittivity and Born charges with their ground state (30 atoms, 24 k-points, 24-point k-mesh for the field's response in a reduced basis): 18 min on 16 vCPUs (AMD EPYC)."]}}